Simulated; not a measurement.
{"formula": "CuV2O6", "space_group": "P-1", "property": "pair of antisites", "of": {"defect": "Cu and V on each other's sites", "charge": 0}, "method": {"name": "r²SCAN supercell, relaxed in a fixed cell", "program": "dft", "known_error": "It wasn't checked against measurement; in seven tests a larger cell changed it by up to 0.34 eV, and may change it by more where the two atoms aren't neighbours or leave their sites."}, "notes": ["Two nearby atoms of unlike elements, from among Cu and V, were exchanged in a ferromagnetic supercell of 81 atoms that repeats every 10.4 Å, and all atoms were relaxed in the fixed cell.", "Only the neutral defect was calculated, though in a crystal with a gap a charged one may cost less.", "The remaining notes are on the crystal's structure and ground state.", "r²SCAN can choose the wrong magnetic order, or give one to a crystal that really has none."], "caution": "The crystal's structure or ground state is in some doubt; see the notes after the results.", "structure": {"cell": {"a": 3.592, "b": 4.904, "c": 6.68, "alpha": 77.59, "beta": 86.51, "gamma": 73.87}, "sites": [["Cu", "1a", 0, 0, 0], ["V", "2i", 0.2122, 0.5481, 0.681], ["O", "2i", 0.0808, 0.8652, 0.752], ["O", "2i", 0.2856, 0.2826, 0.8877], ["O", "2i", 0.2734, 0.4686, 0.3986]], "relaxed_in": "r²SCAN", "starting_structure": "a calculated one from the Materials Project"}, "values": {"energy_to_exchange_two_nearby_atoms_eV": 2.71}, "ground_state": {"method": "r²SCAN", "program": "dft", "energy_above_hull_meV_per_atom": 0, "magnetic_order": "ferromagnetic", "kind_of_order_is_decided_in_this_method": false}, "notes_on_the_results": {"notes": ["The cheapest pair is Cu–V (3.72 Å), whose exchange takes 2.71 eV.", "The mean distance to the atoms that were nearest to each site goes from 1.92 to 1.87 Å with V on Cu's site (4 O) and from 1.66 to 2.10 Å with Cu on V's site (2 O, which end at 1.77 to 2.43 Å). The distances that shorten by 0.4 Å or more, to under 3.6 Å, are 1 O–V from 2.62 to 1.61 Å, 1 Cu–O from 3.59 to 3.02 Å, 2 O–O from 3.23 to 2.75 Å and 1 O–O from 3.59 to 2.79 Å.", "The exchanged atoms' moments: Cu +0.7 μB, against +0.7 on its own site. Each is counted in a sphere whose size follows the atom's shortest bond, so part of a change can come from that. The crystal's gap in r²SCAN is 1.35 eV, and the swap leaves 1.0 electrons in it, about 0.3 eV above the valence band, and 1.0 electrons in it, about 0.6 eV above the valence band, and 1.0 electrons in levels about 0.2 eV under the conduction band. Its empty levels lie down to about 0.2 eV under the conduction band, and further filled levels lie up to about 0.2 eV above the valence band. In so small a cell, the swap's energy can lie 0.5 eV from a lone one's.", "A learned potential (PET-OMat) finds the crystal itself ready to distort, which may be its own error, so DFT started from the undistorted crystal. Other minima weren't looked for, and one may be lower. Also relaxed: Cu–V (3.31 Å), 0.37 eV higher; Cu–V (3.29 Å), 0.51 eV higher.", "The remaining notes are on the crystal's structure and ground state.", "The magnetic order is undecided, since the lowest states are too close to rank with confidence.", "The gap depends on the order: in r²SCAN and on the same k-points, another state, with opposed spins and no net moment, has a gap that is 0.07 eV wider.", "Without a U, the gap in r²SCAN of a compound with moments on an open d shell can be several times too narrow."]}, "run_times": {"this_property": ["The learned potential PET-OMat, relaxations of a supercell with an antisite pair (81 atoms, 3 defect positions): 90 s on 16 vCPUs (AMD EPYC).", "r²SCAN relaxation in a fixed cell, 6 runs (81 atoms, 8 k-points, spin-polarised): from 90 s (5 steps) to 4.9 min (11 steps) on 16 vCPUs (AMD EPYC), summing to 16 min.", "r²SCAN single point, 12 runs (spin-polarised): from 9 s (9 atoms, 243 k-points) to 4.2 min (81 atoms, 3×3×3 k-mesh) on 16 vCPUs (AMD EPYC), summing to 20 min.", "r²SCAN single point (9 atoms, 72 k-points, spin-polarised): 10 s on 4 vCPUs (AMD EPYC).", "Together these used 9.9 vCPU-hours.", "Its runs, timed or not, include those on the perfect crystal."]}}